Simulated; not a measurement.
{"formula": "HgZnTe2", "space_group": "Pna2_1", "property": "electric field gradients and quadrupole couplings", "method": {"name": "r²SCAN+rVV10", "program": "dft", "known_error": "These runs use's own PAW data, which differ from the ground state's."}, "notes": ["The gradients are for atoms at rest. Vzz is the tensor's principal value of largest size. A coupling is the size of eQVzz/h, for the isotope's tabulated quadrupole moment Q (Stone, IAEA, INDC(NDS)-0833, 2021). A site's number counts its element's sites in the structure's order.", "Spin–orbit coupling is left out, which can move the gradients at and beside Hg and Te. In our tests it moved some heavy elements' by next to nothing, and Bi's in Bi₂Se₃ by over half.", "We haven't compared a gradient at Hg with measurement, so the known error doesn't cover it.", "The remaining notes are on the crystal's structure and ground state.", "The ground state's two gaps alone don't show whether spin–orbit coupling has inverted the bands.", "Without spin–orbit coupling, a narrow gap in r²SCAN+rVV10 of a compound of Sb, Te, Hg or Tl can be too wide as well as too narrow.", "With spin–orbit coupling a gap in r²SCAN+rVV10 is usually too narrow, unless the bands are inverted, so it needn't be nearer the real one than the gap without."], "caution": "Some of these results are doubtful; see the notes after them.", "values": {"sites": {"Hg": {"Vzz_1e21_V_per_m2": 1.49, "asymmetry": 0.98, "isotope": "201Hg", "quadrupole_coupling_size_MHz": 13.9, "highest_NQR_line_MHz": 7.99}, "Zn": {"Vzz_1e21_V_per_m2": 0.33, "asymmetry": 0.39, "isotope": "67Zn", "quadrupole_coupling_size_MHz": 0.963, "highest_NQR_line_MHz": 0.281}, "Te1": {"Vzz_1e21_V_per_m2": -5.91, "asymmetry": 0.47}, "Te2": {"Vzz_1e21_V_per_m2": -7.17, "asymmetry": 0.93}}}, "structure": {"cell": {"a": 7.673, "b": 8.883, "c": 7.317}, "sites": [["Hg", "4a", 0.0865, 0.1242, 0], ["Zn", "4a", 0.079, 0.6255, 0.0032], ["Te", "4a", 0.0714, 0.6139, 0.6428], ["Te", "4a", 0.0948, 0.1362, 0.6148]], "relaxed_in": "r²SCAN+rVV10", "starting_structure": "a calculated one from the Alexandria database"}, "ground_state": {"method": "r²SCAN+rVV10", "program": "dft", "energy_above_hull_meV_per_atom": 8, "magnetic_order": "none"}, "notes_on_the_results": {"notes": ["Where the asymmetry is near 1, Vzz's sign and axis say little.", "The remaining notes are on the crystal's structure and ground state.", "Another structure of this formula, one built by analogy in space group I-42d, lies 5 meV per atom below the crystal."]}, "run_times": {"this_property": ["r²SCAN+rVV10 single point with electric field gradients (16 atoms, 96 k-points): 78 s on 4 vCPUs (Intel Xeon)."]}}